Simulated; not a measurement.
{"formula": "Rb2KGdI6", "space_group": "C2", "property": "orbital make-up of the electronic states", "method": {"name": "r²SCAN+rVV10, with Löwdin's projections of the states", "program": "our DFT code", "known_error": "In our tests on 61 crystals, our DFT code and VASP agreed within 0.05 eV on a centre and 1 point on a share nine times in ten, but another choice of orbitals often changes a share by 10 to 60% of itself, and typically moves a centre by 0.1 eV, or by 0.3 for an early metal's d and 0.7 for a metal's p."}, "notes": ["Our DFT code projects the states on free atoms' orbitals, made orthogonal by Löwdin's method, and our own script averages over energy, so counts and shares are approximate.", "A shell's centre is the mean energy of the middle 80% of its filled states, over all its element's atoms, and its marks are the means around their 10% and 90% points. Its count includes its share of the bonds, so a formally empty shell has one too.", "r²SCAN puts Gd's filled 4f states about 3 eV too high, and its empty ones too low.", "Energies are from the valence-band top, and states are counted down to −12 eV, or −17 for Rb 4p, K 3p, Gd 5d and I 5p. A shell may have gaps between its marks, so its centre is a mean and needn't be a level. Weight in a distant band can pull a mark far out, and the centre too.", "The shares of the highest filled and the lowest empty state are means over any states that are degenerate with them. Those within 0.3 eV can differ, since a flatter band nearby can outweigh that state.", "The rest of the states lies in shells that aren't named, such as most elements' outer s, or in no orbital, as between the atoms. Most metals' empty p shells aren't projected on, so their neighbours' counts and shares take in part of that weight.", "The d shell of Gd is wide enough to take in part of the neighbours' states, so its weight in the filled states can be too high.", "These states are calculated without spin–orbit coupling, which would split Gd 4f, I 5p and Rb 4p.", "The remaining notes are on the crystal's structure and ground state.", "The gap of a halide in r²SCAN+rVV10 is typically 25 to 35% too narrow, by our tests.", "With spin–orbit coupling a gap in r²SCAN+rVV10 is usually too narrow, so it needn't be nearer the real one than the gap without.", "r²SCAN+rVV10 can choose the wrong magnetic order, or give one to a crystal that really has none."], "caution": "The crystal's structure or ground state is in some doubt; see the notes after the results.", "values": {"filled_shells": {"Rb 4p": {"electrons_per_atom": 6.0, "centre_eV": -9.66, "lower_mark_eV": -9.8, "upper_mark_eV": -9.6}, "K 3p": {"electrons_per_atom": 6.0, "centre_eV": -12.73, "lower_mark_eV": -12.8, "upper_mark_eV": -12.7}, "Gd 5d": {"electrons_per_atom": 1.8, "centre_eV": null, "lower_mark_eV": null, "upper_mark_eV": -1.1}, "Gd 4f": {"electrons_per_atom": 7.1, "centre_eV": -4.42, "lower_mark_eV": -4.4, "upper_mark_eV": -4.4}, "I 5p": {"electrons_per_atom": 5.5, "centre_eV": -0.94, "lower_mark_eV": -1.7, "upper_mark_eV": -0.3}}, "shares_within_0.3_eV_of_the_valence_band_top_percent": {"I 5p": 98, "the rest": 1}, "shares_within_0.3_eV_of_the_conduction_band_bottom_percent": {"Gd 4f": 98, "I 5p": 1, "the rest": 1}, "shares_of_the_highest_filled_state_percent": {"I 5p": 99, "the rest": 1}, "shares_of_the_lowest_empty_state_percent": {"Gd 4f": 99, "the rest": 1}, "other_spins_edge_below_the_valence_band_top_eV": 0.07, "other_spins_edge_above_the_conduction_band_bottom_eV": 0.89, "top_and_bottom_have_opposite_spins": true}, "structure": {"cell": {"a": 8.869, "b": 14.78, "c": 8.007, "beta": 112.22}, "sites": [["Rb", "2a", 0, 0, 0], ["Rb", "2a", 0, 0.3247, 0], ["K", "2b", 0, 0.8459, 0.5], ["Gd", "2a", 0, 0.6588, 0], ["I", "4c", 0.1962, 0.6604, 0.7573], ["I", "4c", 0.2268, 0.8048, 0.2409], ["I", "4c", 0.2294, 0.5154, 0.2475]], "relaxed_in": "r²SCAN+rVV10", "starting_structure": "a calculated one, made by putting other elements into a structure from the Materials Project or the Crystallography Open Database and relaxing it with the learned potential PET-OMat"}, "ground_state": {"method": "r²SCAN+rVV10", "program": "our DFT code", "energy_above_hull_meV_per_atom": 57, "magnetic_order": "ferromagnetic", "kind_of_order_is_decided_in_this_method": false}, "notes_on_the_results": {"notes": ["Part of Gd 5d lies far down, among the s bands, which pull its lower mark down to −9.9 eV, and can pull its centre too, which comes out at −2.13 eV, so neither is given as a value.", "The highest energy at which Rb 4p holds most of the states is −9.54 eV, and the next band begins 5.10 eV above that. The highest energy at which K 3p holds most of the states is −12.69 eV, and the next band begins 1.30 eV above that.", "The remaining notes are on the crystal's structure and ground state.", "The magnetic order is undecided, since the lowest states are too close to rank with confidence. The spins lie 8.0 Å or more apart and hardly couple, so they would be paramagnetic at all but the lowest temperatures."]}, "run_times": {"this_property": ["Our DFT code, r²SCAN+rVV10 single point with density of states (10 atoms, 4×4×4 k-mesh, 8×8×8 k-mesh for the density of states, spin-polarised): 2.9 min on 16 vCPUs (AMD EPYC)."]}}